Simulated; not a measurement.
{"formula": "Ra2US6", "space_group": "P4_2/nmc", "property": "magnetic ground state among collinear orders", "method": {"name": "r²SCAN+rVV10", "program": "dft", "known_error": "On compounds of Ce, Yb and the actinides in our tests, it told rightly whether a magnet has a net moment or is an antiferromagnet in 29 of 41, and gave moments to 30 of 43 that have no magnetic order."}, "notes": ["The moments are spins alone, and a site's is that within a sphere whose radius is about 0.4 of its atom's shortest bond.", "A label such as S1 counts that element's sites, in the structure's order.", "The values with spin–orbit coupling rest on a further run, with no atom moved and the spins started along c. All the others leave it out. A small change in an actinide's spin doesn't show that the coupling matters little.", "Nearly all the compounds of Ra from which the hull is built are copies of like elements' compounds, so a missing competing phase is likelier than usual.", "A partly filled 5f shell has several states in r²SCAN, and a calculation can end in one that is up to 0.1 eV per atom above the lowest, with another gap and another ranking of the magnetic orders.", "The moments on uranium are the spins alone, without the orbital moment, which opposes the spin and is usually as large or larger. The real moments on uranium, and their order, may be quite different, or they may vanish.", "r²SCAN puts the filled 5f levels of uranium too high and the empty ones too low, so the real gap may be much wider than r²SCAN's.", "With spin–orbit coupling a gap in r²SCAN+rVV10 is usually too narrow, so it needn't be nearer the real one than the gap without."], "caution": "Some of these results are doubtful; see the notes after them.", "structure": {"origin_choice": 2, "cell": {"a": 5.53, "c": 15.978}, "sites": [["Ra", "4c", 0.75, 0.25, 0.1163], ["U", "2a", 0.75, 0.25, 0.75], ["S", "4d", 0.25, 0.25, 0.2299], ["S", "8g", 0.25, 0.5623, 0.4143]], "relaxed_in": "r²SCAN+rVV10", "starting_structure": "a guess, made by putting other elements into another crystal's structure, with its cell estimated from like compounds, by learned potentials and a fit to DFT's volumes"}, "values": {"magnetic_order": "ferromagnetic", "kind_of_order_is_decided_in_this_method": false, "net_moment_μB_per_formula_unit": 2.0, "magnetisation_T": 0.095, "site_moments_μB": {"U": 1.9, "S1": [-0.02, -0.04]}, "with_spin_orbit": {"sizes_of_spin_moments_μB": {"U": 1.79}, "net_spin_moment_μB_per_formula_unit": 1.9}, "without_it_on_the_same_k_points": {"sizes_of_spin_moments_μB": {"U": 1.9}, "net_spin_moment_μB_per_formula_unit": 2.0}, "list_of_orders_from_another_structure_or_filling": [{"order": "parallel spins", "energy_meV_per_magnetic_atom": 0}, {"order": "spins opposed in none of the U–U pairs at 5.50 Å, none at 5.56 Å, all at 8.88 Å and none at 8.91 Å", "energy_meV_per_magnetic_atom": 0.0}, {"order": "spins opposed in none of the U–U pairs at 5.50 Å, none at 5.56 Å, none at 8.88 Å and all at 8.91 Å", "energy_meV_per_magnetic_atom": 0.1}, {"order": "spins opposed in none of the U–U pairs at 5.50 Å, none at 5.56 Å, all at 8.88 Å and all at 8.91 Å", "energy_meV_per_magnetic_atom": 0.1}, {"order": "spins opposed in all of the U–U pairs at 5.50 Å, all at 5.56 Å, half at 8.88 Å and half at 8.91 Å", "energy_meV_per_magnetic_atom": 10.9}]}, "ground_state": {"method": "r²SCAN+rVV10", "program": "dft", "energy_above_hull_meV_per_atom": 0}, "notes_on_the_results": {"notes": ["By their coarse meshes of k-points, the list's energies can be several meV off.", "The runs in the list of orders had another structure, spin state or filling of the orbitals than the ground state, so their energies don't measure the coupling of its spins.", "The magnetic order is undecided, since the lowest states are too close to rank with confidence. One of them has opposed spins and no net moment, and the values are for another. The pairs that S bridges at over 140° are U–S–U at 5.53 Å (167°).", "This is the lowest state found from 15 collinear starts. The list's distances and energies, per U, are from rougher runs with fewer k-points, on one structure close to the final one. With the two compared states relaxed and with the full k-points, the best other state lies 0.1 meV per U higher. In the rougher runs, an opposed order at +3.6 meV per U has a gap in r²SCAN+rVV10 that is 0.28 eV wider than parallel spins'. The list leaves out further states, from +3.6 up.", "Parallel spins gain 126 meV per U on leaving the crystal's symmetry, under which the electrons share a degenerate level's orbitals equally. That comes from filling some of those orbitals rather than others, together with the distortion, and mostly from the filling if the atoms hardly move.", "Spin–orbit coupling, which the search of orders leaves out, splits an f shell's levels by itself, so the real crystal may gain nothing by distorting.", "A distortion to a lower symmetry strains the crystal by up to 0.6% and shifts atoms by up to 0.02 Å, which is averaged out in the structure that is given. Before that averaging, U has 8 S at 2.77 to 2.83 Å."]}}